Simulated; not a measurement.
{"material": "amorphous SiO₂/largely crystalline HfO₂ with an oxide layer of 75% Sn and 25% Ca", "family": "dipole layers between amorphous silica and largely crystalline hafnia", "design": {"dopant": "Ca", "codopant": "Sn", "share": 75}, "added_cations_1e14_per_cm2": {"Ca": 1.81, "Sn": 5.44}, "method": "Learned potentials made this structure. NEP89 quenched the two films, and PET-MAD relaxed them, and then, with every mass set to 25 u, melted the middle of the stack at 5000 K, held it at 3200 K for 4.5 ps, cooled it to 1400 K in 9 ps and then to 100 K, and relaxed it. r²SCAN at 500 eV (PAW, Γ point, dipole correction) then relaxed it for up to 12 steps, towards 0.12 eV/Å. Atoms tagged 0 stayed where the potentials put them, and those tagged 2 moved as one body. The undoped stacks' and crystalline oxides' values were calculated beforehand in the DFT code, with the same PAW files. A threshold shift is the vacuum step of a blank, which is the same stack with a layer of HfO₂, less this stack's.", "check_against_measurements": "This method missed its check: for six elements, differences between mean shifts were 0.32 V off, where 0.25 was allowed and predicting no change gives 0.44. That supports a large change's direction, and not its size. The other quantities are unchecked. No measured shift was compared for Ca. No measured shift was compared for Sn.", "limits": "There is no silicon channel, gate metal or fixed charge, and the layer was put at the interface by hand. The potentials have no explicit long-range electrostatics. PET-MAD's energies favour large dipoles more than r²SCAN's do, so it probably exaggerates differences between layers. The slab's free faces can set its gap. The melt's height is fixed by an assumed volume for each oxide, which the added thickness mostly repeats.", "note": "This is one small glass. Its step scatters from glass to glass by 0.6 to 1.2 V, depending on the layer, so only the mean of many is a prediction. A state's shares are as the DFT code divides it among the atoms, and another division would give other shares.", "zero_of_the_shifts": "The blank only adds HfO₂ to HfO₂, which should shift nothing, yet its vacuum step lies 0.26 ± 0.05 V from that of the stack with no layer, for an unknown cause. So the zero of these shifts is unsure by about that much, and those from the blank were mostly more negative than the measured ones. This layer's mean shift is negative from the blank and positive from the stack with no layer, so the calculation doesn't show which way it moves a threshold.", "threshold_shift_of_all_cells_V": {"mean": -0.205, "standard_error": 0.081, "cells": 120, "mean_from_the_stack_with_no_layer": 0.043}, "r2SCAN": {"vacuum_step_hafnia_less_silica_eV": -0.084, "slab_gap_eV": 1.058, "highest_filled_state_shares": {"Si": 0.0, "O": 0.95, "Hf": 0.01, "Sn": 0.02, "Ca": 0.02}, "lowest_empty_state_shares": {"Si": 0.06, "O": 0.52, "Hf": 0.0, "Sn": 0.42, "Ca": 0.0}, "threshold_shift_V": -1.396, "largest_force_left_eV_per_angstrom": 0.86, "dopants": {"Ca": {"effective_coordination_number": 4.25, "oxygen_bond_angstrom": 2.367, "share_of_its_oxygens_on_Si": 0.22, "share_of_its_oxygens_on_Hf": 0.56}, "Sn": {"effective_coordination_number": 4.76, "oxygen_bond_angstrom": 2.016, "share_of_its_oxygens_on_Si": 0.36, "share_of_its_oxygens_on_Hf": 0.52}}, "Si_O_Si_bridges": 44, "oxygens_on_one_Si": 8, "O_O_bonds": 0}, "structure_from_the_learned_potentials": {"cell_angstrom": [10.5, 10.5, 29.0], "elements": "Si O Si O O O O O O Si O O Si O O O Si O O O Si O O O Si O O O O O Si O Si Si Si Si Si Si O O O O O Si Si O O O Si O O Si O Si Si O O Si O Si O O O O Si O O O O O Si O O Hf O O O O O O O O Hf Hf O Hf O O Hf O O O O O O O O O Hf Hf Hf Hf Hf Hf Hf O Hf O O O O O Hf Hf Hf Hf O O O Hf O O O Hf O O O Hf O O O O O Hf Hf O O O O Hf O Hf O O O O Sn O Sn O O O O O O Sn Sn Sn O O O Ca Sn Ca O O", "tags": "0010100110000100011111110000010100001110001101101101011001100100011011102112212211121121212121122212121112211112112122112222112222121221121212211111111111111111111111", "positions_angstrom": [[4.132, 8.754, 5.803], [2.688, 8.373, 5.101], [4.951, 8.556, 13.606], [7.721, 10.191, 6.164], [9.019, 8.299, 12.216], [3.812, 10.216, 6.41], [1.936, 1.716, 5.921], [3.904, 3.11, 9.949], [5.559, 3.405, 18.393], [5.612, 3.394, 6.514], [0.353, 2.418, 8.011], [10.269, 0.332, 6.517], [8.254, 7.881, 8.338], [9.166, 2.764, 10.196], [8.756, 3.938, 7.773], [3.432, 5.638, 8.221], [9.342, 2.672, 8.604], [1.836, 1.638, 10.488], [1.874, 6.597, 11.961], [6.281, 2.533, 10.695], [3.248, 7.361, 11.57], [5.945, 5.003, 10.086], [8.196, 0.558, 11.603], [1.293, 6.071, 9.516], [0.407, 1.832, 6.472], [3.043, 1.366, 8.19], [9.001, 9.326, 8.321], [4.945, 4.82, 6.091], [0.233, 7.231, 5.422], [4.703, 8.991, 15.121], [9.237, 6.753, 5.861], [3.153, 7.84, 9.984], [8.638, 3.799, 6.146], [2.546, 6.866, 8.846], [3.883, 5.871, 6.666], [1.753, 7.31, 5.948], [0.883, 5.678, 11.03], [6.31, 2.881, 12.323], [2.541, 2.526, 12.814], [9.83, 2.774, 5.645], [2.514, 5.866, 5.771], [5.71, 3.415, 8.119], [10.43, 2.022, 12.295], [1.363, 2.577, 11.724], [7.04, 8.724, 5.945], [7.908, 2.844, 12.655], [6.066, 9.456, 12.816], [8.46, 1.379, 8.126], [5.436, 3.535, 9.686], [4.293, 0.488, 10.427], [4.424, 7.41, 6.691], [8.618, 7.064, 11.358], [5.634, 8.903, 5.14], [5.902, 5.617, 11.604], [8.924, 1.999, 11.647], [9.16, 6.843, 7.484], [8.917, 5.226, 5.433], [3.305, 1.578, 9.786], [8.076, 7.401, 9.827], [3.354, 1.25, 6.622], [6.888, 8.104, 7.466], [9.816, 5.956, 11.244], [7.098, 3.296, 5.849], [4.581, 2.198, 6.11], [8.854, 0.055, 7.276], [1.161, 4.117, 11.295], [3.609, 8.499, 12.653], [1.863, 7.658, 7.568], [7.288, 6.321, 11.938], [4.514, 6.391, 11.556], [3.756, 2.106, 13.789], [8.114, 7.74, 5.198], [9.16, 1.579, 23.845], [6.856, 1.661, 18.422], [8.043, 5.099, 20.242], [6.351, 1.576, 23.895], [9.161, 5.081, 23.843], [8.009, 8.451, 20.057], [1.421, 3.328, 22.083], [3.917, 8.577, 23.846], [5.304, 8.638, 19.988], [7.772, 10.364, 18.315], [1.527, 8.566, 18.606], [10.456, 10.326, 23.472], [0.958, 1.41, 16.534], [4.1, 3.45, 19.833], [3.912, 1.584, 23.841], [5.658, 6.787, 18.325], [7.789, 1.578, 22.372], [4.977, 9.794, 17.814], [3.952, 6.827, 21.886], [2.945, 3.723, 18.079], [9.167, 8.579, 23.846], [5.34, 5.118, 20.131], [0.227, 7.023, 18.073], [3.908, 5.081, 23.846], [6.35, 5.077, 23.896], [3.946, 3.334, 21.886], [6.754, 5.092, 18.611], [5.206, 6.828, 23.472], [6.615, 8.608, 18.269], [2.54, 5.079, 22.37], [9.531, 3.23, 19.741], [9.41, 6.844, 19.757], [4.181, 6.85, 19.781], [6.672, 3.328, 22.082], [10.458, 6.828, 23.467], [0.078, 5.14, 19.858], [0.098, 8.556, 20.129], [8.126, 1.613, 20.238], [8.168, 3.306, 18.212], [9.198, 3.327, 21.888], [1.4, 5.186, 18.275], [1.796, 1.842, 18.275], [7.788, 5.078, 22.372], [4.134, 10.302, 19.749], [9.2, 10.326, 21.888], [1.102, 5.078, 23.893], [0.094, 1.404, 19.659], [9.36, 10.253, 19.689], [1.101, 1.577, 23.899], [6.358, 8.579, 23.897], [6.675, 10.327, 22.08], [5.201, 3.328, 23.47], [5.534, 7.019, 13.835], [2.834, 1.807, 20.219], [6.676, 6.829, 22.085], [5.208, 10.326, 23.47], [1.425, 10.328, 22.084], [3.951, 10.325, 21.889], [8.292, 6.462, 18.025], [9.201, 6.829, 21.886], [8.335, 5.678, 15.169], [2.544, 8.579, 22.372], [2.537, 1.578, 22.372], [0.398, 3.349, 18.212], [2.788, 5.068, 20.252], [1.427, 6.83, 22.078], [5.757, 4.363, 12.626], [10.452, 3.327, 23.472], [2.431, 10.383, 18.647], [7.793, 8.578, 22.373], [1.108, 8.576, 23.895], [2.806, 8.506, 20.274], [5.37, 1.394, 19.788], [5.251, 1.896, 13.053], [0.154, 10.109, 16.028], [5.91, 4.909, 16.479], [4.83, 3.115, 16.485], [10.328, 9.714, 17.975], [6.337, 1.803, 16.496], [1.98, 9.184, 16.421], [0.426, 5.124, 16.404], [2.753, 6.849, 18.301], [3.643, 1.552, 17.172], [6.244, 10.216, 10.831], [9.63, 6.654, 16.316], [6.532, 6.456, 15.408], [7.036, 8.113, 16.354], [9.352, 0.712, 15.061], [3.359, 0.739, 14.501], [9.824, 2.907, 15.983], [3.697, 10.262, 16.214], [8.316, 9.704, 13.68], [9.852, 8.363, 15.356], [3.934, 3.38, 14.79]]}, "structure_after_r2SCAN": {"cell_angstrom": [10.5, 10.5, 29.0], "elements": "Si O Si O O O O O O Si O O Si O O O Si O O O Si O O O Si O O O O O Si O Si Si Si Si Si Si O O O O O Si Si O O O Si O O Si O Si Si O O Si O Si O O O O Si O O O O O Si O O Hf O O O O O O O O Hf Hf O Hf O O Hf O O O O O O O O O Hf Hf Hf Hf Hf Hf Hf O Hf O O O O O Hf Hf Hf Hf O O O Hf O O O Hf O O O Hf O O O O O Hf Hf O O O O Hf O Hf O O O O Sn O Sn O O O O O O Sn Sn Sn O O O Ca Sn Ca O O", "tags": "0010100110000100011111110000010100001110001101101101011001100100011011102112212211121121212121122212121112211112112122112222112222121221121212211111111111111111111111", "positions_angstrom": [[4.132, 8.754, 5.803], [2.688, 8.373, 5.101], [4.828, 8.69, 13.65], [7.721, 10.191, 6.164], [8.914, 8.547, 12.188], [3.812, 10.216, 6.41], [1.936, 1.716, 5.921], [3.912, 3.197, 9.947], [5.714, 3.815, 18.379], [5.612, 3.394, 6.514], [0.353, 2.418, 8.011], [10.269, 0.332, 6.517], [8.254, 7.881, 8.338], [9.161, 2.809, 10.192], [8.756, 3.938, 7.773], [3.432, 5.638, 8.221], [9.342, 2.672, 8.604], [1.882, 1.712, 10.515], [1.886, 6.679, 11.99], [6.303, 2.749, 10.72], [3.209, 7.498, 11.549], [5.911, 5.16, 10.072], [7.985, 0.764, 11.622], [1.309, 6.076, 9.554], [0.407, 1.832, 6.472], [3.043, 1.366, 8.19], [9.001, 9.326, 8.321], [4.945, 4.82, 6.091], [0.233, 7.231, 5.422], [4.542, 9.086, 15.152], [9.237, 6.753, 5.861], [3.11, 7.911, 9.954], [8.638, 3.799, 6.146], [2.546, 6.866, 8.846], [3.883, 5.871, 6.666], [1.753, 7.31, 5.948], [0.864, 5.778, 11.076], [6.412, 3.219, 12.342], [2.589, 2.671, 12.775], [9.83, 2.774, 5.645], [2.514, 5.866, 5.771], [5.71, 3.415, 8.119], [10.433, 2.027, 12.258], [1.36, 2.663, 11.733], [7.04, 8.724, 5.945], [7.989, 3.099, 12.636], [5.98, 9.653, 12.904], [8.46, 1.379, 8.126], [5.417, 3.703, 9.649], [4.393, 0.598, 10.368], [4.424, 7.41, 6.691], [8.608, 7.256, 11.378], [5.634, 8.903, 5.14], [5.9, 5.84, 11.577], [8.926, 2.129, 11.664], [9.16, 6.843, 7.484], [8.917, 5.226, 5.433], [3.303, 1.691, 9.744], [8.059, 7.455, 9.836], [3.354, 1.25, 6.622], [6.888, 8.104, 7.466], [9.833, 6.164, 11.32], [7.098, 3.296, 5.849], [4.581, 2.198, 6.11], [8.854, 0.055, 7.276], [1.066, 4.198, 11.358], [3.561, 8.674, 12.599], [1.863, 7.658, 7.568], [7.299, 6.463, 11.947], [4.505, 6.571, 11.544], [3.8, 2.336, 13.781], [8.114, 7.74, 5.198], [9.27, 2.005, 23.761], [6.98, 2.08, 18.34], [8.16, 5.517, 20.146], [6.46, 2.002, 23.811], [9.27, 5.507, 23.758], [8.118, 8.868, 19.947], [1.53, 3.753, 21.999], [4.026, 9.003, 23.762], [5.45, 9.058, 19.9], [7.873, 10.783, 18.205], [1.62, 8.966, 18.536], [10.565, 10.752, 23.387], [0.995, 1.811, 16.45], [4.22, 3.876, 19.772], [4.021, 2.01, 23.757], [5.774, 7.21, 18.2], [7.898, 2.004, 22.288], [5.094, 10.178, 17.724], [4.062, 7.252, 21.802], [3.144, 4.138, 17.896], [9.276, 9.005, 23.761], [5.448, 5.567, 20.056], [0.342, 7.405, 18.006], [4.018, 5.507, 23.762], [6.46, 5.503, 23.812], [4.055, 3.76, 21.802], [6.859, 5.511, 18.564], [5.315, 7.254, 23.388], [6.751, 9.026, 18.203], [2.649, 5.505, 22.286], [9.66, 3.648, 19.684], [9.524, 7.264, 19.699], [4.303, 7.289, 19.697], [6.781, 3.754, 21.998], [10.567, 7.254, 23.383], [0.192, 5.568, 19.787], [0.211, 8.97, 20.061], [8.236, 2.049, 20.129], [8.337, 3.728, 18.1], [9.307, 3.752, 21.804], [1.54, 5.608, 18.226], [1.908, 2.228, 18.182], [7.897, 5.504, 22.287], [4.242, 10.714, 19.687], [9.31, 10.752, 21.804], [1.211, 5.504, 23.809], [0.201, 1.803, 19.551], [9.455, 10.677, 19.614], [1.21, 2.003, 23.815], [6.467, 9.005, 23.813], [6.784, 10.753, 21.996], [5.31, 3.754, 23.385], [5.543, 7.234, 13.817], [2.95, 2.233, 20.091], [6.786, 7.255, 22.001], [5.318, 10.752, 23.386], [1.534, 10.754, 21.999], [4.06, 10.75, 21.805], [8.375, 6.91, 17.925], [9.31, 7.255, 21.801], [8.366, 6.133, 15.105], [2.653, 9.005, 22.288], [2.646, 2.004, 22.288], [0.577, 3.771, 18.186], [2.887, 5.461, 20.118], [1.536, 7.256, 21.994], [5.74, 4.608, 12.635], [10.561, 3.752, 23.388], [2.559, 10.771, 18.527], [7.902, 9.004, 22.289], [1.217, 9.002, 23.811], [2.933, 8.935, 20.179], [5.489, 1.774, 19.679], [5.348, 2.084, 12.929], [0.22, 10.502, 15.968], [5.92, 5.286, 16.425], [4.844, 3.52, 16.498], [10.402, 10.105, 17.903], [6.403, 2.265, 16.412], [2.012, 9.556, 16.356], [0.504, 5.493, 16.34], [2.877, 7.275, 18.22], [3.698, 1.913, 17.029], [6.0, 11.034, 11.503], [9.723, 7.01, 16.27], [6.566, 6.86, 15.458], [7.115, 8.611, 16.172], [9.378, 0.948, 14.92], [3.55, 0.922, 14.421], [9.895, 3.393, 16.098], [3.76, 10.56, 16.227], [8.336, 9.628, 14.039], [9.975, 8.704, 15.324], [4.086, 3.629, 14.675]]}, "run_times": ["melt and quench of 2 cells with the learned potential PET-MAD, 64 runs (166 atoms): 2,030 to 5,473 s each on 4 vCPUs (AMD EPYC, Intel Xeon).", "r²SCAN relaxation, 126 runs (166 atoms): 122 to 878 s each on 16 vCPUs (AMD EPYC, Intel Xeon).", "HSE06 single point, 4 runs (166 atoms): 543 to 712 s each on 16 vCPUs (AMD EPYC, Intel Xeon)."]}